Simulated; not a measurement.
{"formula": "K3Pu2ZrTe6", "space_group": "C2/m", "property": "a calculation that gave no result", "of": {"calculation": "a fit to the energies of spin orders", "settings": {"transition": "Néel"}}, "method": {"name": "a fit to the energies of spin orders, for the crystal as relaxed in r²SCAN+rVV10", "program": "The DFT code for the ground state"}, "notes": ["The remaining notes are on the crystal's structure and ground state.", "A partly filled 5f shell has several states in r²SCAN, and a calculation can end in one that is up to 0.1 eV per atom above the lowest, with another gap and another ranking of the magnetic orders.", "r²SCAN+rVV10 can choose the wrong magnetic order, or give one to a crystal that really has none."], "caution": "The crystal's structure or ground state is in some doubt; see the notes after the results.", "structure": {"cell": {"a": 7.69, "b": 13.462, "c": 8.522, "beta": 107.93}, "sites": [["K", "2a", 0, 0, 0], ["K", "4g", 0, 0.327, 0], ["Pu", "4h", 0, 0.1641, 0.5], ["Zr", "2d", 0, 0.5, 0.5], ["Te", "4i", 0.2569, 0, 0.7149], ["Te", "8j", 0.227, 0.3424, 0.7106]], "relaxed_in": "r²SCAN+rVV10", "starting_structure": "a calculated one from the Alexandria database"}, "ground_state": {"method": "r²SCAN+rVV10", "program": "dft", "energy_above_hull_meV_per_atom": 3, "magnetic_order": "antiferromagnetic"}, "notes_on_the_results": {"notes": ["The calculation in r²SCAN+rVV10 gave no ordering temperature. The couplings were to be fitted to the energies of collinear orders. 16 runs were made, in cells of up to 24 atoms, of which 8 are left out, for moments that changed their sizes or directions. The k-meshes have 24 to 48 points. The order's distortion, which is averaged out of the structure, is left out of these runs too. It lowers the calculated order, so the model can understate that order's stability and its ordering temperature. That leaves too few to fix the couplings, so there are no values. Spins that turn over or change size with their order don't follow a Heisenberg model.", "The remaining notes are on the crystal's structure and ground state.", "The ground state's moments on plutonium are the spins alone, without the orbital moments that spin–orbit coupling brings. The real moments on plutonium, and their order, may be quite different, or they may vanish.", "In its magnetic order, a distortion strains the crystal by up to 1.1% and shifts atoms by up to 0.04 Å, which is averaged out in the structure that is given.", "The ground state's band edges weren't searched for again with spin–orbit coupling, so its gap with that may be too wide.", "Calculated moments can open a gap as narrow as this crystal's in one that is really a metal, as r²SCAN's do in TaSe₂, though a real gap may also be wider."]}, "run_times": {"this_calculation": ["r²SCAN+rVV10 single point, 16 runs (spin-polarised): from 39 s (12 atoms, 48 k-points) to 36 min (24 atoms, 32 k-points) on 16 vCPUs, summing to 2.2 h.", "r²SCAN+rVV10 single point, with its SCF unconverged (24 atoms, 32 k-points, spin-polarised): 3.9 min on 16 vCPUs (AMD EPYC).", "Together these used 36 vCPU-hours."]}}